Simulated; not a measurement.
{"material": "GaSe on HfNBr", "family": "stacked monolayers of unlike semiconductors", "design": {"first": "HfNBr", "second": "GaSe"}, "what": "The band offsets of one monolayer on another. The barrier for an electron is the second sheet's conduction edge less the first's, and for a hole the first's valence edge less the second's. Where a sheet's two faces are of different elements, the one named last faces the other sheet. A polar sheet's free structure may be given either way up. No sheet's stability was tested. Structures are Cartesian, in Å.", "method": "Each free sheet is relaxed in r²SCAN+rVV10 within its structure type, after a rough relaxation in PBEsol. Its band edges against the vacuum are HSE06's, with r²SCAN's shift by spin–orbit coupling. A slightly strained common cell, relaxed in r²SCAN+rVV10, adds the dipole that joining makes. It stands for a twisted or incommensurate stack, on which the spacing and binding depend. The sheets' mixing of states and screening of each other are left out, as are excitons, and an alloy is one ordered cell. All is in VASP, without spin polarisation.", "check_against_measurements": {"summary": "No barrier for electrons was scored against a measurement in this family. Five between dichalcogenides of Mo, W or Pt were missed by 0.07 eV on average (Baranowski 2017, Li 2021, Catanzaro 2023, Zhao 2024, Zhang 2025). The one that was found for another sheet, from MoS₂ into BN, is converted from two measurements for holes that disagree (Xing 2020, Huberich 2026), and the calculation is 1.3 eV under their mean. The barrier for holes failed its check, mostly through doubtful measurements that it missed by up to 2.8 eV, as from WSe₂ into SnS₂ (Zribi 2019). It was 0.4 to 0.5 eV too small into BN from three dichalcogenides (Ulstrup 2019, Sushko 2020, Magorrian 2022), and 0.4 too large from MoSe₂ into PbI₂ (Xiao 2020). From WS₂ into GaS it is 0.97 eV, against 0.58 for stoichiometric GaS and 0.92 for a sulphur-poor film (Lu 2021). The least change below is a guess from those misses. No binding energy was checked.", "properties": {"barrier for electrons": {"bar": "unchecked", "least_change_taken_as_resolved": "0.6 eV"}}, "failed": {"barrier for holes": "an error in a change of 1.12 eV, against a bar of 0.35 and 1.07 for predicting no change, mostly through three doubtful measurements among nine"}}, "first": {"name": "HfNBr", "formula": "HfNBr", "structure_type": "like β-ZrNCl", "edges_against_the_facing_vacuum_eV": {"r2SCAN": {"valence": -6.532, "conduction": -4.19}, "HSE06": {"valence": -6.974, "conduction": -3.95}, "HSE06_with_spin_orbit_shift": {"valence": -6.949, "conduction": -3.977}}, "edges_in_this_cell's_zone": ["0.17 Å⁻¹ from Γ", "K"], "gap_eV": 2.972, "least_direct_gap_eV": 3.448, "vacuum_rise_from_far_to_facing_side_eV": 0.0, "before_relaxing": {"symbols": ["Br", "Hf", "N", "N", "Hf", "Br"], "cell": [[3.62, 0.0, 0.0], [-1.81, 3.135012, 0.0], [0.0, 0.0, 20.620879]], "positions": [[1.81, 1.045004, 7.0], [0.0, 0.0, 9.010439], [-0.0, 2.090008, 9.460439], [0.0, 0.0, 11.160439], [-0.0, 2.090008, 11.610439], [1.81, 1.045004, 13.620879]]}, "relaxed": {"symbols": ["Br", "Hf", "N", "N", "Hf", "Br"], "cell": [[3.603052, 0.0, 0.0], [-1.801526, 3.120334, 0.0], [0.0, 0.0, 20.526347]], "positions": [[1.801526, 1.040111, 7.0], [0.0, -0.0, 8.972012], [0.0, 2.080223, 9.402258], [0.0, -0.0, 11.124088], [0.0, 2.080223, 11.554334], [1.801526, 1.040111, 13.526347]]}}, "second": {"name": "GaSe", "formula": "GaSe", "structure_type": "like GaSe, with pairs of bonded cations", "edges_against_the_facing_vacuum_eV": {"r2SCAN": {"valence": -6.069, "conduction": -3.491}, "HSE06": {"valence": -6.356, "conduction": -3.353}, "HSE06_with_spin_orbit_shift": {"valence": -6.333, "conduction": -3.35}}, "edges_in_this_cell's_zone": ["0.28 Å⁻¹ from Γ", "Γ"], "gap_eV": 2.983, "least_direct_gap_eV": 3.05, "vacuum_rise_from_far_to_facing_side_eV": 0.0, "before_relaxing": {"symbols": ["Se", "Ga", "Ga", "Se"], "cell": [[3.7268, 0.0, 0.0], [-1.8634, 3.227503, 0.0], [0.0, 0.0, 18.655148]], "positions": [[0.0, 2.151669, 7.0], [0.0, 0.0, 8.107574], [0.0, 0.0, 10.547574], [0.0, 2.151669, 11.655148]]}, "relaxed": {"symbols": ["Se", "Ga", "Ga", "Se"], "cell": [[3.751026, 0.0, 0.0], [-1.875513, 3.248484, 0.0], [0.0, 0.0, 18.760122]], "positions": [[-0.0, 2.165656, 7.0], [-0.0, 0.0, 8.164081], [-0.0, 0.0, 10.596041], [-0.0, 2.165656, 11.760122]]}}, "alignment": "type II, with electrons in HfNBr and holes in GaSe, 2.31 eV apart", "barriers_from_first_into_second_eV": {"electron": 0.671, "hole": -0.66}, "stack": {"principal_strains": [[0.0207, 0.0207], [-0.0195, -0.0195]], "spacing_A": 3.633, "rigid_binding_meV_per_A2": 12.9, "rise_of_second_sheet_by_the_dipole_eV": 0.044, "before_relaxing": {"symbols": ["Br", "Hf", "N", "N", "Hf", "Br", "Br", "Hf", "N", "N", "Hf", "Br", "Br", "Hf", "N", "N", "Hf", "Br", "Br", "Hf", "N", "N", "Hf", "Br", "Br", "Hf", "N", "N", "Hf", "Br", "Br", "Hf", "N", "N", "Hf", "Br", "Br", "Hf", "N", "N", "Hf", "Br", "Se", "Ga", "Ga", "Se", "Se", "Ga", "Ga", "Se", "Se", "Ga", "Ga", "Se", "Se", "Ga", "Ga", "Se", "Se", "Ga", "Ga", "Se", "Se", "Ga", "Ga", "Se", "Se", "Ga", "Ga", "Se"], "cell": [[9.730499, 0.0, 0.0], [4.865249, 8.42686, 0.0], [0.0, 0.0, 28.598469]], "positions": [[10.425535, 7.624302, 7.0], [11.815606, 6.019186, 8.972012], [9.730499, 5.617907, 9.402258], [11.815606, 6.019186, 11.124088], [9.730499, 5.617907, 11.554334], [10.425535, 7.624302, 13.526347], [7.645392, 5.216628, 7.0], [9.035463, 3.611512, 8.972012], [6.950356, 3.210232, 9.402258], [9.035463, 3.611512, 11.124088], [6.950356, 3.210232, 11.554334], [7.645392, 5.216628, 13.526347], [4.86525, 2.808954, 7.0], [6.255321, 1.203837, 8.972012], [4.170214, 0.802558, 9.402258], [6.255321, 1.203837, 11.124088], [4.170214, 0.802558, 11.554334], [4.86525, 2.808954, 13.526347], [2.085107, 0.401279, 7.0], [8.340427, 7.223023, 8.972012], [6.25532, 6.821744, 9.402258], [8.340427, 7.223023, 11.124088], [6.25532, 6.821744, 11.554334], [2.085107, 0.401279, 13.526347], [4.170214, 6.420465, 7.0], [5.560285, 4.815349, 8.972012], [3.475178, 4.41407, 9.402258], [5.560285, 4.815349, 11.124088], [3.475178, 4.41407, 11.554334], [4.170214, 6.420465, 13.526347], [11.120571, 4.012791, 7.0], [2.780142, 2.407674, 8.972012], [10.425534, 2.006395, 9.402258], [2.780142, 2.407674, 11.124088], [10.425534, 2.006395, 11.554334], [11.120571, 4.012791, 13.526347], [8.340428, 1.605116, 7.0], [0.0, 0.0, 8.972012], [12.510641, 8.025581, 9.402258], [0.0, 0.0, 11.124088], [12.510641, 8.025581, 11.554334], [8.340428, 1.605116, 13.526347], [12.125606, 5.386628, 21.598469], [11.43057, 7.393023, 20.434388], [11.43057, 7.393023, 18.002428], [12.125606, 5.386628, 16.838347], [8.650428, 4.182791, 21.598469], [7.955392, 6.189186, 20.434388], [7.955392, 6.189186, 18.002428], [8.650428, 4.182791, 16.838347], [1.700071, 1.775116, 21.598469], [10.735535, 3.781512, 20.434388], [10.735535, 3.781512, 18.002428], [1.700071, 1.775116, 16.838347], [5.175249, 2.978953, 21.598469], [4.480214, 4.985349, 20.434388], [4.480214, 4.985349, 18.002428], [5.175249, 2.978953, 16.838347], [7.955392, 0.571279, 21.598469], [7.260356, 2.577674, 20.434388], [7.260356, 2.577674, 18.002428], [7.955392, 0.571279, 16.838347], [9.345463, 7.794302, 21.598469], [3.785178, 1.373837, 20.434388], [3.785178, 1.373837, 18.002428], [9.345463, 7.794302, 16.838347], [5.870285, 6.590465, 21.598469], [0.31, 0.17, 20.434388], [0.31, 0.17, 18.002428], [5.870285, 6.590465, 16.838347]]}, "relaxed": {"symbols": ["Br", "Hf", "N", "N", "Hf", "Br", "Br", "Hf", "N", "N", "Hf", "Br", "Br", "Hf", "N", "N", "Hf", "Br", "Br", "Hf", "N", "N", "Hf", "Br", "Br", "Hf", "N", "N", "Hf", "Br", "Br", "Hf", "N", "N", "Hf", "Br", "Br", "Hf", "N", "N", "Hf", "Br", "Se", "Ga", "Ga", "Se", "Se", "Ga", "Ga", "Se", "Se", "Ga", "Ga", "Se", "Se", "Ga", "Ga", "Se", "Se", "Ga", "Ga", "Se", "Se", "Ga", "Ga", "Se", "Se", "Ga", "Ga", "Se"], "cell": [[9.730499, 0.0, 0.0], [4.865249, 8.42686, 0.0], [0.0, 0.0, 28.892428]], "positions": [[10.425371, 7.624708, 7.000337], [11.815728, 6.019332, 8.951454], [9.730625, 5.618174, 9.363339], [11.815285, 6.017971, 11.074417], [9.730793, 5.618051, 11.48591], [10.4327, 7.623465, 13.438016], [7.645182, 5.216332, 7.000359], [9.035844, 3.611551, 8.951411], [6.950949, 3.209953, 9.364073], [9.035936, 3.613241, 11.074268], [6.950382, 3.210275, 11.484938], [7.642402, 5.220806, 13.442823], [4.865316, 2.808967, 7.000618], [6.255676, 1.203695, 8.951563], [4.169661, 0.802543, 9.364192], [6.255849, 1.203292, 11.073715], [4.170294, 0.803025, 11.485015], [4.862016, 2.806973, 13.424432], [2.085079, 0.401446, 7.0], [8.340233, 7.222887, 8.951606], [6.255508, 6.822325, 9.363452], [8.341537, 7.222466, 11.074716], [6.255721, 6.821877, 11.487273], [2.086371, 0.397394, 13.442274], [4.170319, 6.420491, 7.000063], [5.560372, 4.815875, 8.951735], [3.47542, 4.414469, 9.3641], [5.560523, 4.816043, 11.074255], [3.475288, 4.413593, 11.485533], [4.169089, 6.42052, 13.444826], [11.120937, 4.012755, 7.000369], [2.779788, 2.407557, 8.951639], [10.424924, 2.006234, 9.363336], [2.778549, 2.407672, 11.074041], [10.424976, 2.006772, 11.486533], [11.118395, 4.010146, 13.445504], [8.34035, 1.605013, 7.000055], [0.000182, -2.4e-05, 8.952205], [12.510909, 8.025351, 9.363287], [-2.5e-05, -0.00013, 11.076735], [12.510355, 8.025164, 11.486229], [8.341858, 1.610594, 13.437627], [12.124104, 5.387033, 21.889783], [11.429516, 7.393738, 20.694913], [11.43038, 7.391771, 18.27009], [12.125678, 5.387623, 17.067638], [8.650061, 4.182572, 21.89004], [7.95744, 6.189262, 20.695512], [7.953075, 6.18964, 18.267995], [8.653077, 4.180402, 17.06978], [1.699594, 1.775671, 21.892428], [10.73449, 3.780203, 20.69577], [10.737619, 3.78221, 18.270368], [1.698716, 1.778888, 17.07028], [5.176603, 2.979237, 21.890079], [4.478726, 4.987009, 20.696495], [4.479638, 4.987477, 18.26916], [5.176565, 2.979161, 17.085314], [7.955219, 0.569925, 21.891061], [7.261509, 2.574466, 20.695995], [7.263352, 2.578933, 18.270706], [7.953505, 0.567184, 17.075212], [9.345101, 7.794589, 21.889486], [3.783537, 1.375916, 20.696098], [3.783257, 1.371962, 18.271501], [9.341736, 7.795039, 17.073556], [5.871403, 6.590349, 21.890514], [0.311923, 0.169454, 20.696875], [0.309742, 0.168677, 18.269839], [5.872209, 6.590196, 17.066366]]}}, "run_times": ["r²SCAN+rVV10 relaxation of a free sheet in VASP, on 9×9 k-points, 2 runs (4 to 6 atoms): 320 to 407 s each on 16 vCPUs (AMD EPYC).", "r²SCAN and HSE06 bands of a free sheet in VASP, on 18×18 k-points (6 atoms): 1,938 s on 16 vCPUs (AMD EPYC).", "r²SCAN bands of a free sheet with spin–orbit coupling in VASP, on 36×36 k-points (6 atoms): 774 s on 16 vCPUs (AMD EPYC).", "r²SCAN and HSE06 bands of a free sheet in VASP, on 12×12 k-points (4 atoms): 232 s on 16 vCPUs (AMD EPYC).", "r²SCAN bands of a free sheet with spin–orbit coupling in VASP, on 24×24 k-points (4 atoms): 278 s on 16 vCPUs (AMD EPYC).", "r²SCAN+rVV10 search for the stack's spacing in VASP, on 3×3 k-points (70 atoms): 8,776 s on 16 vCPUs (AMD EPYC).", "r²SCAN+rVV10 relaxation of the stack in VASP, on 3×3 k-points (70 atoms): 3,122 s on 16 vCPUs (AMD EPYC).", "r²SCAN+rVV10 energy and dipole of the stack in VASP, on 3×3 k-points (70 atoms): 2,357 s on 16 vCPUs (AMD EPYC).", "r²SCAN+rVV10 energy and dipole of the stack's lower sheet in VASP, on 3×3 k-points (42 atoms): 806 s on 16 vCPUs (Intel Xeon).", "r²SCAN+rVV10 energy and dipole of the stack's upper sheet in VASP, on 3×3 k-points (28 atoms): 625 s on 16 vCPUs (Intel Xeon)."]}